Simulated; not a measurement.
{"material": "amorphous Be₀.₉Ti₀.₁O₁.₁ on Si", "family": "amorphous insulators on silicon, germanium and other cubic channels", "design": {"channel": "Si", "host": "Be", "guest": "Ti", "share": 0.1, "nitrogen": 0}, "what": "one periodic stack of amorphous Be₀.₉Ti₀.₁O₁.₁ and Si(001), with two interfaces", "formula": "Be68Ti7O98Si88", "method": "A stack is periodic, with two abrupt interfaces on Si(001), and has no native oxide, interlayer, hydrogen or fixed charge. The insulator has just enough extra anions to take the electrons of the faces' cut bonds. The insulator was melted and quenched between the faces by the learned potential PET-MAD, with every mass set to 25 u, under restraints that keep the channel whole, its back bonds free of anions, the anions apart and the film unpolarised. Then r²SCAN relaxed it for up to about eight steps at one k-point, with the channel's inner planes held, and lined up the two sides by the potentials at their atoms. The insulator's edges are medians over 6 cells of the glass alone, which PET-MAD quenched and r²SCAN relaxed. They are from PBE0 with 1/ε∞ of exact exchange, in one snapshot of PET-MAD's zero-point and 300 K vibrations. The channel's edges are HSE06's at r²SCAN's lattice, with the valence edge raised as spin–orbit coupling raises r²SCAN's. The code is our DFT code, but for the channel's lattice and spin–orbit shift and the glass's ε∞, which are VASP's.", "check_against_measurements": {"summary": "This method failed its check, against internal photoemission from one group on 12 channels and photoemission from seven groups on silicon. Between channels, a change in the insulator's conduction edge over the channel's valence edge was 0.68 eV off (root mean square), where 0.5 was allowed and predicting no change gives 0.70. A change of insulator was 0.69 eV off for electrons, against 0.64, and 0.87 for holes, against 0.92. Without silica, both were about twice as far off as predicting no change. Against internal photoemission, the conduction edges of insulators other than silica lay 0.5 eV too low on silicon, on average, and 0.5 eV too high on germanium. Barriers for holes were 0.7 eV too high on average, and Al₂O₃'s and HfO₂'s on silicon 0.9 to 2.3 eV too high. Nine of the alloy channels weren't compared, SiGe among them. The channel's gap, which the barrier for electrons subtracts, is unchecked, as are the density, the permittivity and the bonds.", "properties": {}}, "caveats": ["The potential feels no long-range field, and it sets where the ions near the interface end up, and so the interface's dipole. Melting eight pairs again in r²SCAN moved their mean barriers by up to 0.7 eV, and the standard errors leave that out.", "A stack has a gap if r²SCAN gives it over 0.3 eV at its one k-point. The others are averaged in, and the mean is unsound if they are the majority.", "By our own rule, a cell is partly crystallised if its cations' strongest Bragg peak is over half a perfect crystal's. Glassy ones have 0.15 to 0.4 of it, and some lie between.", "The hybrid's gaps of these glasses can miss those of real films by about 2 eV either way. Silica's is 9.9 eV against a measured 8.9 (Afanas'ev and Stesmans, 2000)."], "this_stack": {"electron_barrier_ev": 2.433, "hole_barrier_ev": 3.128, "r2scan_gap_at_one_k_point_ev": 0.333}, "mean_of_all_stacks": {"electron_barrier_ev": 1.553, "hole_barrier_ev": 4.008, "percent_with_a_gap": 60.0}, "partly_crystallised": false, "strongest_bragg_peak_of_the_cations": 0.143, "mean_atom_of_the_channel_faces": {"bonds_to_insulator_anions": 1.875, "bonds_to_insulator_cations": 0.0, "bonds_along_the_face": 0.125, "share_with_under_four_bonds": 0.0}, "largest_force_left_ev_angstrom": 0.109, "quench_ps": 15.0, "structure_from_learned_potential": {"lattice_angstrom": [[10.88, 0.0, 0.0], [0.0, 10.88, 0.0], [0.0, 0.0, 30.871]], "sites_fractional": [["Si", 0.0043, 0.005, 0.4278], ["Si", 0.2031, 0.2123, 0.4421], ["Si", 0.0241, 0.5217, 0.4392], ["Si", 0.2402, 0.7227, 0.4457], ["Si", 0.562, 0.0466, 0.4417], ["Si", 0.7142, 0.2197, 0.4377], ["Si", 0.5081, 0.5093, 0.4434], ["Si", 0.8037, 0.8018, 0.4447], ["Si", 0.1262, 0.373, 0.396], ["Si", 0.3784, 0.1224, 0.4032], ["Si", 0.1391, 0.8672, 0.3955], ["Si", 0.3768, 0.6226, 0.3971], ["Si", 0.6194, 0.3749, 0.3965], ["Si", 0.8694, 0.1339, 0.3917], ["Si", 0.64, 0.8829, 0.3992], ["Si", 0.8824, 0.6378, 0.3978], ["Si", 0.0008, 0.2558, 0.3508], ["Si", 0.2592, 0.0011, 0.3538], ["Si", 0.005, 0.7528, 0.3514], ["Si", 0.2532, 0.4989, 0.3526], ["Si", 0.4944, 0.2489, 0.3538], ["Si", 0.7511, 0.0013, 0.3502], ["Si", 0.5046, 0.7544, 0.3556], ["Si", 0.7525, 0.5041, 0.355], ["Si", 0.125, 0.125, 0.3084], ["Si", 0.375, 0.375, 0.3084], ["Si", 0.125, 0.625, 0.3084], ["Si", 0.375, 0.875, 0.3084], ["Si", 0.625, 0.125, 0.3084], ["Si", 0.875, 0.375, 0.3084], ["Si", 0.625, 0.625, 0.3084], ["Si", 0.875, 0.875, 0.3084], ["Si", 0.0, 0.0, 0.2643], ["Si", 0.25, 0.25, 0.2643], ["Si", 0.0, 0.5, 0.2643], ["Si", 0.25, 0.75, 0.2643], ["Si", 0.5, 0.0, 0.2643], ["Si", 0.75, 0.25, 0.2643], ["Si", 0.5, 0.5, 0.2643], ["Si", 0.75, 0.75, 0.2643], ["Si", 0.125, 0.375, 0.2203], ["Si", 0.375, 0.125, 0.2203], ["Si", 0.125, 0.875, 0.2203], ["Si", 0.375, 0.625, 0.2203], ["Si", 0.625, 0.375, 0.2203], ["Si", 0.875, 0.125, 0.2203], ["Si", 0.625, 0.875, 0.2203], ["Si", 0.875, 0.625, 0.2203], ["Si", 0.0, 0.25, 0.1762], ["Si", 0.25, 0.0, 0.1762], ["Si", 0.0, 0.75, 0.1762], ["Si", 0.25, 0.5, 0.1762], ["Si", 0.5, 0.25, 0.1762], ["Si", 0.75, 0.0, 0.1762], ["Si", 0.5, 0.75, 0.1762], ["Si", 0.75, 0.5, 0.1762], ["Si", 0.125, 0.125, 0.1322], ["Si", 0.375, 0.375, 0.1322], ["Si", 0.125, 0.625, 0.1322], ["Si", 0.375, 0.875, 0.1322], ["Si", 0.625, 0.125, 0.1322], ["Si", 0.875, 0.375, 0.1322], ["Si", 0.625, 0.625, 0.1322], ["Si", 0.875, 0.875, 0.1322], ["Si", 0.0063, 0.9909, 0.0877], ["Si", 0.2498, 0.256, 0.089], ["Si", 0.9986, 0.5001, 0.087], ["Si", 0.2572, 0.7471, 0.0871], ["Si", 0.5037, 0.9942, 0.0879], ["Si", 0.752, 0.2489, 0.087], ["Si", 0.5012, 0.4935, 0.0869], ["Si", 0.7568, 0.7493, 0.0871], ["Si", 0.125, 0.3772, 0.0427], ["Si", 0.3825, 0.1333, 0.0486], ["Si", 0.1395, 0.874, 0.0415], ["Si", 0.3801, 0.6195, 0.0423], ["Si", 0.627, 0.3711, 0.0407], ["Si", 0.8808, 0.1172, 0.0458], ["Si", 0.6309, 0.8684, 0.0423], ["Si", 0.884, 0.6301, 0.0404], ["Si", 0.0286, 0.2161, 0.004], ["Si", 0.2499, 0.0297, 0.0037], ["Si", 0.0381, 0.7339, 0.9952], ["Si", 0.2344, 0.5163, 0.9976], ["Si", 0.5241, 0.2168, 0.9978], ["Si", 0.7404, 0.0153, 0.0003], ["Si", 0.5347, 0.7138, 0.9987], ["Si", 0.7429, 0.5116, 0.9995], ["Ti", 0.223, 0.4778, 0.5839], ["O", 0.8017, 0.9632, 0.9531], ["O", 0.2387, 0.2721, 0.4878], ["O", 0.9986, 0.4293, 0.9071], ["Be", 0.1904, 0.4873, 0.6608], ["O", 0.3092, 0.7735, 0.4868], ["O", 0.5347, 0.5415, 0.5632], ["O", 0.7062, 0.2971, 0.8356], ["Be", 0.9408, 0.3559, 0.7232], ["Be", 0.7372, 0.5133, 0.729], ["Be", 0.8737, 0.2405, 0.644], ["O", 0.9564, 0.3308, 0.7723], ["Be", 0.8473, 0.7933, 0.7624], ["O", 0.6319, 0.294, 0.5575], ["Be", 0.0272, 0.7752, 0.7063], ["O", 0.8633, 0.3348, 0.5491], ["O", 0.8849, 0.7417, 0.8137], ["Be", 0.3776, 0.3129, 0.5027], ["O", 0.1279, 0.1853, 0.6442], ["Be", 0.2222, 0.0311, 0.5657], ["Be", 0.0188, 0.0557, 0.8486], ["O", 0.3518, 0.8038, 0.7111], ["Be", 0.7513, 0.0828, 0.6609], ["Be", 0.9258, 0.1916, 0.7862], ["O", 0.2545, 0.593, 0.6873], ["Be", 0.4131, 0.4938, 0.536], ["Be", 0.25, 0.2064, 0.6203], ["O", 0.7325, 0.4503, 0.6229], ["O", 0.2991, 0.4365, 0.961], ["Be", 0.7343, 0.4423, 0.822], ["O", 0.4491, 0.4393, 0.8958], ["Be", 0.4492, 0.7334, 0.742], ["Be", 0.9829, 0.4124, 0.8109], ["O", 0.276, 0.8122, 0.6314], ["Be", 0.1914, 0.9621, 0.811], ["Be", 0.5248, 0.2069, 0.552], ["Be", 0.4331, 0.0521, 0.5245], ["Be", 0.2488, 0.7643, 0.8727], ["O", 0.9519, 0.3617, 0.6283], ["Be", 0.2146, 0.3573, 0.7294], ["O", 0.4525, 0.2363, 0.9503], ["O", 0.6944, 0.4314, 0.7689], ["Be", 0.4034, 0.879, 0.9404], ["O", 0.735, 0.8964, 0.7695], ["Be", 0.3813, 0.2498, 0.7461], ["Be", 0.0383, 0.9534, 0.7652], ["O", 0.8195, 0.0341, 0.701], ["Ti", 0.6731, 0.9556, 0.9041], ["Be", 0.6575, 0.343, 0.6463], ["O", 0.5067, 0.2211, 0.7656], ["O", 0.8724, 0.4837, 0.8345], ["O", 0.32, 0.5924, 0.5579], ["Ti", 0.7748, 0.6794, 0.8525], ["O", 0.7658, 0.0869, 0.5412], ["O", 0.3704, 0.6759, 0.8521], ["O", 0.5224, 0.3819, 0.655], ["O", 0.2944, 0.8839, 0.8328], ["Be", 0.3086, 0.9354, 0.7302], ["O", 0.3696, 0.3736, 0.7156], ["Be", 0.7698, 0.0173, 0.7474], ["Be", 0.9218, 0.3745, 0.9433], ["Be", 0.4715, 0.8879, 0.6919], ["O", 0.1243, 0.976, 0.5979], ["Be", 0.9756, 0.3542, 0.5782], ["Be", 0.0137, 0.7921, 0.8311], ["O", 0.6043, 0.6102, 0.4589], ["O", 0.4422, 0.789, 0.5682], ["O", 0.1005, 0.7361, 0.8678], ["Be", 0.3555, 0.8316, 0.53], ["O", 0.8127, 0.4402, 0.9615], ["O", 0.7951, 0.6754, 0.7328], ["Be", 0.0282, 0.661, 0.6406], ["O", 0.4745, 0.9455, 0.6399], ["O", 0.4511, 0.1926, 0.5101], ["Be", 0.3964, 0.8494, 0.6103], ["Be", 0.6067, 0.8491, 0.7627], ["O", 0.9671, 0.8556, 0.7407], ["O", 0.5369, 0.0639, 0.5662], ["O", 0.71, 0.0041, 0.6211], ["Be", 0.8632, 0.475, 0.6477], ["O", 0.4905, 0.8023, 0.786], ["O", 0.636, 0.1178, 0.986], ["O", 0.8905, 0.6465, 0.8953], ["O", 0.1339, 0.1172, 0.9842], ["O", 0.4402, 0.6445, 0.6405], ["O", 0.0982, 0.1045, 0.4519], ["O", 0.1331, 0.6224, 0.9793], ["O", 0.7193, 0.0743, 0.872], ["Be", 0.6405, 0.0318, 0.531], ["Be", 0.4407, 0.6487, 0.5845], ["O", 0.1979, 0.9736, 0.7586], ["Be", 0.3984, 0.7895, 0.8221], ["Be", 0.9244, 0.5145, 0.8797], ["Be", 0.2245, 0.1573, 0.8669], ["O", 0.8549, 0.4587, 0.7046], ["Be", 0.9319, 0.1137, 0.7137], ["O", 0.009, 0.0312, 0.904], ["Be", 0.7673, 0.2333, 0.5336], ["Be", 0.3919, 0.3201, 0.6605], ["O", 0.9144, 0.1211, 0.6138], ["O", 0.9233, 0.1599, 0.836], ["O", 0.6452, 0.5591, 0.8418], ["Be", 0.1569, 0.5704, 0.7242], ["Be", 0.0109, 0.7218, 0.9057], ["O", 0.9546, 0.4483, 0.4754], ["Be", 0.3972, 0.3699, 0.9353], ["O", 0.445, 0.5913, 0.741], ["O", 0.4376, 0.4432, 0.4838], ["Be", 0.9439, 0.9421, 0.9351], ["O", 0.0361, 0.6385, 0.722], ["O", 0.0568, 0.7947, 0.6576], ["O", 0.1139, 0.4153, 0.8347], ["O", 0.9078, 0.9112, 0.4527], ["O", 0.334, 0.0912, 0.8855], ["Be", 0.7871, 0.1777, 0.8482], ["O", 0.3493, 0.0025, 0.966], ["O", 0.2338, 0.1701, 0.5708], ["O", 0.6368, 0.5673, 0.694], ["O", 0.1226, 0.566, 0.6203], ["O", 0.6967, 0.8095, 0.8745], ["Be", 0.9061, 0.6004, 0.7034], ["O", 0.9983, 0.8058, 0.9483], ["O", 0.7542, 0.5179, 0.5189], ["O", 0.1161, 0.3976, 0.6942], ["O", 0.0104, 0.0983, 0.7564], ["O", 0.2129, 0.4866, 0.7607], ["Ti", 0.6767, 0.4533, 0.5672], ["O", 0.1451, 0.2386, 0.8963], ["Be", 0.3643, 0.486, 0.7578], ["Be", 0.4149, 0.0943, 0.9275], ["Be", 0.4116, 0.064, 0.6656], ["O", 0.341, 0.37, 0.549], ["O", 0.1068, 0.3748, 0.5579], ["O", 0.1645, 0.1038, 0.8256], ["O", 0.6392, 0.6121, 0.9831], ["Be", 0.5763, 0.0007, 0.6095], ["Be", 0.1474, 0.8647, 0.6283], ["Be", 0.7034, 0.6282, 0.4931], ["Be", 0.3105, 0.7154, 0.6679], ["O", 0.5152, 0.9827, 0.9164], ["O", 0.0434, 0.9251, 0.8183], ["Be", 0.1599, 0.1255, 0.7707], ["Ti", 0.4668, 0.533, 0.8513], ["O", 0.2958, 0.8483, 0.9092], ["O", 0.5796, 0.8043, 0.7133], ["O", 0.9679, 0.2427, 0.9558], ["Be", 0.0559, 0.2947, 0.664], ["Ti", 0.6566, 0.2675, 0.7788], ["Be", 0.054, 0.1588, 0.9229], ["Ti", 0.476, 0.5311, 0.6823], ["O", 0.7741, 0.1496, 0.7694], ["Be", 0.0965, 0.3612, 0.8807], ["O", 0.7291, 0.2255, 0.6543], ["Be", 0.2264, 0.4455, 0.8081], ["Be", 0.8055, 0.0626, 0.5893], ["O", 0.3759, 0.1835, 0.6457], ["O", 0.7673, 0.7525, 0.4911], ["O", 0.3193, 0.9704, 0.5359], ["O", 0.1306, 0.6208, 0.4552], ["Be", 0.6759, 0.6993, 0.7067], ["Be", 0.2136, 0.2821, 0.541], ["Be", 0.8486, 0.4072, 0.5043], ["O", 0.2821, 0.3954, 0.6335], ["O", 0.2409, 0.2303, 0.7531], ["Be", 0.3169, 0.9533, 0.8774], ["O", 0.7631, 0.2772, 0.4829], ["O", 0.3754, 0.4479, 0.8101], ["O", 0.9024, 0.6123, 0.6512], ["O", 0.4802, 0.7722, 0.9564], ["Be", 0.0538, 0.0909, 0.6173], ["O", 0.4137, 0.0156, 0.7117], ["O", 0.9437, 0.2383, 0.6922], ["O", 0.5549, 0.9926, 0.492]]}, "structure_after_r2scan": {"lattice_angstrom": [[10.88, 0.0, 0.0], [0.0, 10.88, 0.0], [0.0, 0.0, 30.871]], "sites_fractional": [["Si", 0.9998, 0.0022, 0.4293], ["Si", 0.195, 0.2118, 0.4424], ["Si", 0.0175, 0.5189, 0.4412], ["Si", 0.2326, 0.7192, 0.446], ["Si", 0.5545, 0.0453, 0.4415], ["Si", 0.7076, 0.2161, 0.4382], ["Si", 0.5, 0.5063, 0.4448], ["Si", 0.8007, 0.8006, 0.4461], ["Si", 0.1193, 0.3722, 0.396], ["Si", 0.3732, 0.1223, 0.4031], ["Si", 0.1349, 0.8649, 0.3959], ["Si", 0.3714, 0.6204, 0.3972], ["Si", 0.6157, 0.3736, 0.397], ["Si", 0.8643, 0.1319, 0.3927], ["Si", 0.635, 0.8809, 0.3995], ["Si", 0.8778, 0.636, 0.3982], ["Si", 0.9968, 0.2521, 0.3516], ["Si", 0.2558, 0.9988, 0.3545], ["Si", 0.0021, 0.7503, 0.3521], ["Si", 0.2491, 0.4963, 0.353], ["Si", 0.4922, 0.2476, 0.3539], ["Si", 0.7487, 0.9982, 0.3508], ["Si", 0.502, 0.7514, 0.3561], ["Si", 0.7496, 0.5023, 0.3557], ["Si", 0.125, 0.125, 0.3084], ["Si", 0.375, 0.375, 0.3084], ["Si", 0.125, 0.625, 0.3084], ["Si", 0.375, 0.875, 0.3084], ["Si", 0.625, 0.125, 0.3084], ["Si", 0.875, 0.375, 0.3084], ["Si", 0.625, 0.625, 0.3084], ["Si", 0.875, 0.875, 0.3084], ["Si", 0.0, 0.0, 0.2643], ["Si", 0.25, 0.25, 0.2643], ["Si", 0.0, 0.5, 0.2643], ["Si", 0.25, 0.75, 0.2643], ["Si", 0.5, 0.0, 0.2643], ["Si", 0.75, 0.25, 0.2643], ["Si", 0.5, 0.5, 0.2643], ["Si", 0.75, 0.75, 0.2643], ["Si", 0.125, 0.375, 0.2203], ["Si", 0.375, 0.125, 0.2203], ["Si", 0.125, 0.875, 0.2203], ["Si", 0.375, 0.625, 0.2203], ["Si", 0.625, 0.375, 0.2203], ["Si", 0.875, 0.125, 0.2203], ["Si", 0.625, 0.875, 0.2203], ["Si", 0.875, 0.625, 0.2203], ["Si", 0.0, 0.25, 0.1762], ["Si", 0.25, 0.0, 0.1762], ["Si", 0.0, 0.75, 0.1762], ["Si", 0.25, 0.5, 0.1762], ["Si", 0.5, 0.25, 0.1762], ["Si", 0.75, 0.0, 0.1762], ["Si", 0.5, 0.75, 0.1762], ["Si", 0.75, 0.5, 0.1762], ["Si", 0.125, 0.125, 0.1322], ["Si", 0.375, 0.375, 0.1322], ["Si", 0.125, 0.625, 0.1322], ["Si", 0.375, 0.875, 0.1322], ["Si", 0.625, 0.125, 0.1322], ["Si", 0.875, 0.375, 0.1322], ["Si", 0.625, 0.625, 0.1322], ["Si", 0.875, 0.875, 0.1322], ["Si", 0.0035, 0.993, 0.0882], ["Si", 0.2478, 0.258, 0.0894], ["Si", 0.9958, 0.5027, 0.0875], ["Si", 0.2546, 0.7483, 0.0877], ["Si", 0.5019, 0.9965, 0.0885], ["Si", 0.7481, 0.2513, 0.0875], ["Si", 0.498, 0.4955, 0.0876], ["Si", 0.7539, 0.7516, 0.0875], ["Si", 0.1212, 0.3796, 0.0436], ["Si", 0.3801, 0.1349, 0.0495], ["Si", 0.135, 0.8748, 0.0422], ["Si", 0.3754, 0.6208, 0.0432], ["Si", 0.6214, 0.3732, 0.0414], ["Si", 0.8753, 0.119, 0.0466], ["Si", 0.6259, 0.8708, 0.043], ["Si", 0.8794, 0.6322, 0.0409], ["Si", 0.0224, 0.2198, 0.0055], ["Si", 0.2439, 0.0323, 0.006], ["Si", 0.0318, 0.7356, 0.9961], ["Si", 0.2287, 0.5188, 0.9989], ["Si", 0.518, 0.2198, 0.9982], ["Si", 0.7334, 0.0182, 0.0015], ["Si", 0.5259, 0.7188, 0.0001], ["Si", 0.7345, 0.5167, 0.0012], ["Ti", 0.2048, 0.4864, 0.5825], ["O", 0.7923, 0.9668, 0.9541], ["O", 0.225, 0.2793, 0.4874], ["O", 0.9774, 0.4336, 0.9068], ["Be", 0.176, 0.4966, 0.6601], ["O", 0.3034, 0.7693, 0.4868], ["O", 0.5188, 0.5405, 0.5643], ["O", 0.6863, 0.3073, 0.8372], ["Be", 0.9097, 0.3586, 0.7238], ["Be", 0.7096, 0.5128, 0.7281], ["Be", 0.8562, 0.2441, 0.6442], ["O", 0.9302, 0.3376, 0.7725], ["Be", 0.8271, 0.8008, 0.7608], ["O", 0.6164, 0.291, 0.5583], ["Be", 0.0043, 0.7821, 0.705], ["O", 0.849, 0.3314, 0.55], ["O", 0.8681, 0.7501, 0.8134], ["Be", 0.3636, 0.3127, 0.5035], ["O", 0.1085, 0.1863, 0.6427], ["Be", 0.198, 0.0269, 0.5618], ["Be", 0.0028, 0.0648, 0.8484], ["O", 0.33, 0.816, 0.7099], ["Be", 0.7322, 0.0873, 0.6616], ["Be", 0.9037, 0.1983, 0.787], ["O", 0.2338, 0.6028, 0.6881], ["Be", 0.3993, 0.4921, 0.5366], ["Be", 0.2241, 0.1895, 0.6155], ["O", 0.7141, 0.4524, 0.6223], ["O", 0.2916, 0.4394, 0.9618], ["Be", 0.7128, 0.452, 0.8219], ["O", 0.4365, 0.4497, 0.8961], ["Be", 0.4279, 0.747, 0.7411], ["Be", 0.9592, 0.4212, 0.8106], ["O", 0.2561, 0.8157, 0.6297], ["Be", 0.1732, 0.9718, 0.8107], ["Be", 0.511, 0.2031, 0.5514], ["Be", 0.4173, 0.0496, 0.5239], ["Be", 0.2313, 0.7724, 0.8726], ["O", 0.9347, 0.3653, 0.6285], ["Be", 0.1992, 0.37, 0.7295], ["O", 0.4451, 0.2412, 0.9511], ["O", 0.6721, 0.4367, 0.7697], ["Be", 0.3903, 0.8838, 0.9408], ["O", 0.7152, 0.903, 0.7697], ["Be", 0.3625, 0.2674, 0.7492], ["Be", 0.0197, 0.9612, 0.765], ["O", 0.7993, 0.0429, 0.7025], ["Ti", 0.66, 0.9651, 0.9056], ["Be", 0.6396, 0.3467, 0.6465], ["O", 0.483, 0.2268, 0.7701], ["O", 0.8506, 0.4931, 0.8346], ["O", 0.3059, 0.5951, 0.5563], ["Ti", 0.7577, 0.6883, 0.8519], ["O", 0.7505, 0.084, 0.5422], ["O", 0.3519, 0.6867, 0.8518], ["O", 0.5038, 0.3807, 0.6553], ["O", 0.274, 0.8936, 0.8335], ["Be", 0.2873, 0.9481, 0.7286], ["O", 0.3549, 0.3943, 0.7228], ["Be", 0.7498, 0.0249, 0.7486], ["Be", 0.9087, 0.3783, 0.9445], ["Be", 0.4492, 0.897, 0.6904], ["O", 0.1028, 0.9772, 0.5964], ["Be", 0.9601, 0.3558, 0.5786], ["Be", 0.9962, 0.8006, 0.831], ["O", 0.594, 0.6097, 0.4597], ["O", 0.43, 0.7886, 0.569], ["O", 0.0825, 0.7439, 0.8678], ["Be", 0.3453, 0.8287, 0.5297], ["O", 0.8, 0.4432, 0.9628], ["O", 0.7729, 0.6851, 0.7309], ["Be", 0.0065, 0.6646, 0.6396], ["O", 0.4536, 0.9487, 0.6386], ["O", 0.4341, 0.1905, 0.5105], ["Be", 0.3766, 0.8528, 0.6089], ["Be", 0.5866, 0.8577, 0.7615], ["O", 0.9488, 0.8636, 0.7403], ["O", 0.5219, 0.0605, 0.5655], ["O", 0.6904, 0.0057, 0.6227], ["Be", 0.8438, 0.4785, 0.6466], ["O", 0.4693, 0.8169, 0.7854], ["O", 0.629, 0.1202, 0.9865], ["O", 0.8724, 0.6535, 0.8956], ["O", 0.1287, 0.1211, 0.9884], ["O", 0.419, 0.6455, 0.6415], ["O", 0.093, 0.1024, 0.4532], ["O", 0.1272, 0.6246, 0.9807], ["O", 0.7055, 0.0877, 0.8753], ["Be", 0.6264, 0.0278, 0.5308], ["Be", 0.4264, 0.6491, 0.5853], ["O", 0.1792, 0.9846, 0.7585], ["Be", 0.3788, 0.8007, 0.8216], ["Be", 0.9026, 0.5208, 0.8801], ["Be", 0.2096, 0.1661, 0.8669], ["O", 0.8294, 0.4628, 0.7043], ["Be", 0.9136, 0.1202, 0.7141], ["O", 0.9958, 0.0374, 0.9046], ["Be", 0.7533, 0.2303, 0.5344], ["Be", 0.3817, 0.323, 0.6423], ["O", 0.8935, 0.122, 0.6152], ["O", 0.9058, 0.1697, 0.8371], ["O", 0.6255, 0.5705, 0.8412], ["Be", 0.1334, 0.5804, 0.724], ["Be", 0.9943, 0.726, 0.9059], ["O", 0.9457, 0.4468, 0.4773], ["Be", 0.3892, 0.3751, 0.9354], ["O", 0.4212, 0.6067, 0.7424], ["O", 0.4283, 0.441, 0.4853], ["Be", 0.9337, 0.9459, 0.9359], ["O", 0.0113, 0.645, 0.7208], ["O", 0.0347, 0.7992, 0.6563], ["O", 0.0895, 0.4219, 0.8344], ["O", 0.905, 0.9091, 0.455], ["O", 0.3169, 0.0983, 0.8868], ["Be", 0.7698, 0.1898, 0.8499], ["O", 0.3381, 0.0072, 0.9667], ["O", 0.2044, 0.1663, 0.5666], ["O", 0.6087, 0.5689, 0.6957], ["O", 0.104, 0.5719, 0.6196], ["O", 0.6855, 0.82, 0.8754], ["Be", 0.8806, 0.607, 0.7025], ["O", 0.9886, 0.8078, 0.9495], ["O", 0.7418, 0.5147, 0.5189], ["O", 0.1069, 0.4027, 0.692], ["O", 0.9897, 0.1064, 0.7573], ["O", 0.187, 0.5014, 0.7618], ["Ti", 0.6605, 0.4519, 0.5665], ["O", 0.1286, 0.2467, 0.8961], ["Be", 0.3415, 0.5017, 0.76], ["Be", 0.4013, 0.0996, 0.9282], ["Be", 0.3916, 0.0711, 0.6617], ["O", 0.3253, 0.3691, 0.5505], ["O", 0.0905, 0.3776, 0.5583], ["O", 0.1467, 0.1125, 0.8262], ["O", 0.6316, 0.6181, 0.985], ["Be", 0.5589, 0.9985, 0.6089], ["Be", 0.1263, 0.8657, 0.6265], ["Be", 0.695, 0.6266, 0.4931], ["Be", 0.2913, 0.7222, 0.6671], ["O", 0.5016, 0.9884, 0.917], ["O", 0.0252, 0.9337, 0.8182], ["Be", 0.141, 0.1366, 0.7708], ["Ti", 0.4479, 0.5433, 0.8511], ["O", 0.2814, 0.8542, 0.9097], ["O", 0.5575, 0.8125, 0.7126], ["O", 0.9603, 0.248, 0.9575], ["Be", 0.0411, 0.3001, 0.6639], ["Ti", 0.6341, 0.2734, 0.7812], ["Be", 0.0365, 0.1672, 0.9217], ["Ti", 0.4446, 0.5303, 0.6844], ["O", 0.7518, 0.1552, 0.7719], ["Be", 0.076, 0.3676, 0.8802], ["O", 0.7118, 0.23, 0.655], ["Be", 0.2019, 0.4561, 0.8084], ["Be", 0.7866, 0.0612, 0.5904], ["O", 0.3558, 0.1853, 0.6368], ["O", 0.7618, 0.7496, 0.4921], ["O", 0.3039, 0.9667, 0.5357], ["O", 0.1239, 0.6178, 0.457], ["Be", 0.6506, 0.7027, 0.706], ["Be", 0.1952, 0.286, 0.54], ["Be", 0.8363, 0.4032, 0.5047], ["O", 0.2758, 0.4173, 0.6327], ["O", 0.221, 0.2431, 0.754], ["Be", 0.2979, 0.961, 0.8783], ["O", 0.7518, 0.274, 0.4839], ["O", 0.35, 0.4592, 0.8118], ["O", 0.8811, 0.6153, 0.6502], ["O", 0.4661, 0.778, 0.9587], ["Be", 0.0317, 0.091, 0.6162], ["O", 0.3902, 0.0287, 0.7084], ["O", 0.9274, 0.2445, 0.6926], ["O", 0.5422, 0.9904, 0.4915]]}, "definitions": "The barrier for holes is the channel's valence edge less the insulator's, and that for electrons is the insulator's conduction edge less the channel's. By our own rule, the glass's valence edge passes over one filled level for every 20 anions, which in oxides usually puts it 0.2 to 0.7 eV under the highest, and with nitrogen can put it further. Its conduction edge passes over up to as many empty levels that are spread over fewer than ten atoms.", "run_times": ["r²SCAN and HSE06 on the channel's crystal in our DFT code (8 atoms): 26 s on 16 vCPUs (Intel Xeon).", "melt, quench and vibrations of the glass with PET-MAD, 6 runs (143 atoms): 4,485 to 5,767 s each on 4 vCPUs (AMD EPYC).", "r²SCAN relaxation of the glass in our DFT code, 6 runs (143 atoms): 129 to 551 s each on 16 vCPUs (AMD EPYC, Intel Xeon).", "levels of the glass in our DFT code, once with HSE06 and twice with dielectric-dependent PBE0, 6 runs (143 atoms): 207 to 788 s each on 16 vCPUs (AMD EPYC, Intel Xeon).", "melt and quench of the insulator on the channel with PET-MAD, 10 runs (261 atoms): 713 to 2,781 s each on 16 vCPUs (AMD EPYC, Intel Xeon).", "r²SCAN relaxation of the stack in our DFT code, 10 runs (261 atoms): 76 to 174 s each on 16 vCPUs (AMD EPYC, Intel Xeon)."]}